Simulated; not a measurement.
{"formula": "Sr2Ru2Ge2C", "space_group": "C2/m", "property": "optical response and colour of a metal", "method": {"name": "r²SCAN", "program": "dft", "known_error": "In our tests on 21 metals, its reflectance near 633 nm missed the measured one by 4 percentage points in the median, but by 19 to 28 in copper, TiN and AuAl₂, and in an earlier test by 38 in VN."}, "notes": ["The spectrum is that of independent particles, without local fields or spin–orbit coupling. The free electrons' damping isn't calculated, but taken as 0.1 eV. The transitions between bands are smeared by 0.1 eV, and their lifetimes, which would smooth peaks and dips, are left out.", "A reflectance is a flat surface's at normal incidence, and the colour is that of its mirror reflection in daylight. They and ε are means over polarisations. The film is free-standing and has that mean ε, and the sunlight is AM1.5G. The sphere is far smaller than the wavelength, and a value for a range is a mean over photon energy.", "The lowest plasmon is taken as the first energy at which ε₁ rises through zero with an ε₂ under 2, or under 5 if that zero is sharp. The strongest peak of energy loss can lie far higher. Over 8 eV ε₁ often grazes zero, so the plasmon can be many eV wide, and another zero could have counted. Its energy hasn't been tested against measurement."], "values": {"unscreened_plasma_energy_of_free_electrons_eV": 3.44, "least_unscreened_plasma_energy_over_polarisations_eV": 2.17, "polarisation_of_plasmon_and_onset": "in the direction in which the crystal conducts best", "lowest_plasmon_eV": 13.01, "interband_onset_eV": null, "reflectance_percent": {"450 nm": 42, "550 nm": 41, "633 nm": 43, "650 nm": 43}, "permittivity_at_633_nm": {"ε1": 4.3, "ε2": 14}, "interband_ε2": {"0.5 eV": 18, "0.75 eV": 16, "1 eV": 15, "1.25 eV": 17, "1.5 eV": 13, "2 eV": 13, "3 eV": 10, "5 eV": 5.9}, "colour_CIELAB": {"L*": 71, "a*": 1, "b*": -1, "C*": 1}, "sunlight_absorbed_by_an_opaque_piece_percent": 54, "daylight_through_a_10_nm_film_percent": 34, "width_of_hyperbolic_range_eV": 0.0, "absorption_of_a_small_sphere_in_water_um2_per_um3": {"400 to 700 nm": 16, "700 to 1350 nm": 7.5}, "mean_interband_ε2_from_800_to_2500_nm": 16}, "structure": {"cell": {"a": 11.395, "b": 4.23, "c": 7.451, "beta": 127.21}, "sites": [["Sr", "4i", 0.4392, 0, 0.6948], ["Ru", "4i", 0.189, 0, 0.0796], ["Ge", "4i", 0.1831, 0, 0.7434], ["C", "2a", 0, 0, 0]], "relaxed_in": "r²SCAN", "starting_structure": "a calculated one from the Alexandria database"}, "ground_state": {"method": "r²SCAN", "program": "dft", "energy_above_hull_meV_per_atom": 0, "magnetic_order": "none"}, "notes_on_the_results": {"notes": ["The free electrons' plasma energy is 3.44 eV (4.2 along b, 3.6 at 26° from a and 2.2 at 11° from c). The plasmon is given for light polarised in the direction in which the crystal conducts best. That polarisation's ε₁ first rises through zero at 1.00 eV, but with an ε₂ of 23 that is too damped to count as a plasmon. The lowest zero that is sharp, or has little loss, is the plasmon at 13.01 eV.", "For light polarised in the direction in which the crystal conducts best, the ε₂ of the transitions between bands is already over 1 at 0.3 eV, the lowest energy that is looked at, so no onset is given. A clear window, in which it stays under 1 just above the plasmon, is looked for only where the plasmon lies under 5 eV.", "At 633 nm, by axis, ε is −0.02 + 16i along b, 3.8 + 7.8i nearly perpendicular to the ab plane and 9.1 + 17i at 6° from a. Depending on the polarisation, the reflectance runs from 32 to 50%, a contrast of 18 points.", "The absorption of a small sphere of it in water has no strong, clear peak between 0.5 and 5 eV, but rises to 69 μm² per μm³ by 5 eV. The sphere's plasmon needs ε₁ near −3.5 and a small ε₂.", "From 1.96 eV to 6.34 eV, ε₁ is negative for one polarisation and positive for another, and that is the widest of several such stretches. But to count as hyperbolic it has to be larger in size than ε₂ in both, and no such range is 0.05 eV wide. Within that stretch it comes nearest at 3.92 eV, where ε is −4.1 + 11i at 16° from a and 3.6 + 10i at 21° from c."]}, "run_times": {"this_property": ["r²SCAN single point with independent-particle optics (7 atoms, 400 k-points, 200-point k-mesh for the optics, 105 bands, k·p interpolation between the k-points): 2.1 min on 4 vCPUs (AMD EPYC)."]}}